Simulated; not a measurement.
{"formula": "Fe5Pt6Zn", "space_group": "C2/m", "property": "magnetocrystalline anisotropy and orbital moments", "method": {"name": "r²SCAN with spin–orbit coupling, in the projected form, by second variation, summed by tetrahedra, without the spins' canting", "program": "dft", "known_error": "On 20 ferromagnetic metals in our tests, given their measured structures and orders, it had the measured easy direction for 16 and the anisotropy constant within a factor of two for 10, but another order can reverse its sign. r²SCAN has no unique form for spins that can tilt. On 60 random magnets with small cells, in the DFT code but with smearing, older PAW data and coarser k-meshes, the spin–orbit part in its multicollinear form, which we trust less, differed from the projected form's by a median of 21%, and had the other sign for 6."}, "notes": ["The anisotropy field is 2K/M, the magnetic hardness is √(K/μ₀M²), and the bound on the energy product is for a coercivity as large as that field.", "With so heavy an element, second variation can be a third off a self-consistent result.", "The anisotropy is for 0 K, and includes the dipolar energy. We haven't tested the orbital moments against measurements.", "An element's sites are numbered as they come in the structure.", "The remaining notes are on the crystal's structure and ground state.", "r²SCAN puts the magnetic metals Cr, Fe and Co too low in energy beside many of their compounds, so one that has been made can seem unstable, most of all where that element is among its competing phases.", "r²SCAN can give a metal moments that are too large, or that the real one lacks, and can choose the wrong order."], "values": {"anisotropy_constant_MJ_per_m3": 3.74, "anisotropy_energy_meV_per_magnetic_atom": 0.78, "easy_axis": "[0.26 0 1]", "hard_axis": "b", "direction_is_clear_of_the_k_point_error": true, "anisotropy_field_T": 7.4, "magnetic_hardness_parameter": 1.72, "bound_on_the_energy_product_kJ_per_m3": 317, "spin_magnetisation_T": 1.26, "orbital_moments_μB": {"spins along [0.26 0 1]": {"Fe1": 0.066, "Fe2": 0.069, "Fe3": 0.072, "Pt1": 0.075, "Pt2": 0.074}, "spins along [−0.47 0 1]": {"Fe1": 0.079, "Fe2": 0.067, "Fe3": 0.071, "Pt1": 0.075, "Pt2": 0.083}}}, "structure": {"cell": {"a": 13.252, "b": 5.553, "c": 4.573, "beta": 93.72}, "sites": [["Fe", "2a", 0, 0, 0], ["Fe", "4i", 0.1718, 0, 0.652], ["Fe", "4i", 0.3261, 0, 0.3516], ["Pt", "4h", 0, 0.2485, 0.5], ["Pt", "8j", 0.1642, 0.2493, 0.152], ["Zn", "2b", 0, 0.5, 0]], "relaxed_in": "r²SCAN", "starting_structure": "a calculated one from the Alexandria database"}, "ground_state": {"method": "r²SCAN", "program": "dft", "energy_above_hull_meV_per_atom": 12, "magnetic_order": "ferromagnetic"}, "notes_on_the_results": {"notes": ["Spin–orbit coupling is added to the collinear state by second variation. In r²SCAN the spin moments within atomic spheres are Fe1 3.40, Fe2 3.26, Fe3 3.29, Pt1 0.34, Pt2 0.39 μB. The magnetic atoms are taken to be those of Fe1, Fe2 and Fe3.", "The easiest direction is [0.26 0 1]. Spins along [−0.47 0 1] cost 0.78 meV per magnetic atom more, and along b, the hardest, 1.21. The barrier between the first two is K = 3.74 MJ/m³, to within about 0.12 from the k-points and how they are summed.", "In meV per magnetic atom, the energy along [−0.47 0 1] less that along [0.26 0 1] is made of +0.80 from spin–orbit coupling in second variation with smearing, +0.01 from removing the smearing and −0.03 from the dipolar fields between the atoms (without a sample's shape). Half the change in each element's spin–orbit energy is Fe −0.29, Pt +0.91, Zn +0.00. That splits what two elements cause together equally between them, and would add up to the first part if second order were exact.", "Orbital moments are means over a site's atoms, projected on orthogonalised (Löwdin) atomic orbitals, in second variation, and positive where parallel to the atom's spin.", "The dipolar part is summed over the spin density of the run without spin–orbit coupling. It leaves out each atom's field on itself, taking an atom to be all the points that lie nearest to it.", "In its projected form, r²SCAN sees the spin density only along the direction that is being tested, so a tilt of the spins away from that direction has no exchange field. Symmetry lets the spins cant when they lie along some of these directions. The projected form leaves out the energy of that canting, which can exceed the whole anisotropy, and reverse its sign.", "The finest k-mesh has 2,048 points. The directions' energies are summed on it by tetrahedra, which have no smearing but converge more slowly with the k-mesh. The density, the spin and orbital moments and the elements' shares have a Gaussian smearing of 0.1 eV. The PAW data and the cutoff, of 627 eV, are the defaults of the DFT code."]}, "run_times": {"this_property": ["r²SCAN single point (12 atoms, 256 k-points, spin-polarised): 70 s on 8 vCPUs (Intel Xeon).", "NumPy and SciPy, dipolar sum over the spin density: 10 s on 8 vCPUs (Intel Xeon).", "r²SCAN single point with force-theorem magnetic anisotropy, continued from the converged state, 2 runs (12 atoms, 256 k-points, spin-polarised): 2.9 min and 12 min (2,048-point k-mesh for the non-self-consistent bands) on 8 vCPUs (Intel Xeon).", "Together these used 2.2 vCPU-hours."]}}